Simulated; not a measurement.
{"formula": "Na2HfSeS2", "space_group": "C2/m", "property": "orbital make-up of the electronic states", "method": {"name": "r²SCAN, with Löwdin's projections of the states", "program": "our DFT code", "known_error": "In our tests on 61 crystals, our DFT code and VASP agreed within 0.05 eV on a centre and 1 point on a share nine times in ten, but another choice of orbitals often changes a share by 10 to 60% of itself, and typically moves a centre by 0.1 eV, or by 0.3 for an early metal's d and 0.7 for a metal's p."}, "notes": ["Our DFT code projects the states on free atoms' orbitals, made orthogonal by Löwdin's method, and our own script averages over energy, so counts and shares are approximate.", "A shell's centre is the mean energy of the middle 80% of its filled states, over all its element's atoms, and its marks are the means around their 10% and 90% points. Its count includes its share of the bonds, so a formally empty shell has one too.", "Energies are from the valence-band top, and states are counted down to −17 eV. A shell may have gaps between its marks, so its centre is a mean and needn't be a level. Weight in a distant band can pull a mark far out, and the centre too.", "The shares of the highest filled and the lowest empty state are means over any states that are degenerate with them. Those within 0.3 eV can differ, since a flatter band nearby can outweigh that state.", "The rest of the states lies in shells that aren't named, such as most elements' outer s, or in no orbital, as between the atoms. Most metals' empty p shells aren't projected on, so their neighbours' counts and shares take in part of that weight.", "These states are calculated without spin–orbit coupling, which would split Hf 5d and Se 4p.", "The remaining notes are on the crystal's structure and ground state.", "The gap in r²SCAN is typically 20 to 30% too narrow, by our tests."], "values": {"filled_shells": {"Hf 5d": {"electrons_per_atom": 2.5, "centre_eV": null, "lower_mark_eV": null, "upper_mark_eV": -1.3}, "Se 4p": {"electrons_per_atom": 4.9, "centre_eV": -1.61, "lower_mark_eV": -3.3, "upper_mark_eV": -0.4}, "S 3p": {"electrons_per_atom": 4.9, "centre_eV": -2.11, "lower_mark_eV": -3.6, "upper_mark_eV": -0.7}}, "shares_within_0.3_eV_of_the_valence_band_top_percent": {"Se 4p": 51, "S 3p": 45, "Hf 5d": 2, "the rest": 2}, "shares_within_0.3_eV_of_the_conduction_band_bottom_percent": {"Hf 5d": 74, "S 3p": 10, "Se 4p": 4, "the rest": 12}, "shares_of_the_highest_filled_state_percent": {"Se 4p": 56, "S 3p": 42, "Hf 5d": 1, "the rest": 1}, "shares_of_the_lowest_empty_state_percent": {"Hf 5d": 74, "Se 4p": 6, "S 3p": 4, "the rest": 16}}, "structure": {"cell": {"a": 6.683, "b": 11.746, "c": 7.074, "beta": 109.07}, "sites": [["Na", "2a", 0, 0, 0], ["Na", "2d", 0, 0.5, 0.5], ["Na", "4g", 0, 0.3364, 0], ["Hf", "4h", 0, 0.1745, 0.5], ["Se", "4i", 0.2189, 0, 0.7269], ["S", "8j", 0.243, 0.1821, 0.2833]], "relaxed_in": "r²SCAN", "starting_structure": "a calculated one from the Open Quantum Materials Database"}, "ground_state": {"method": "r²SCAN", "program": "our DFT code", "energy_above_hull_meV_per_atom": 5, "magnetic_order": "none"}, "notes_on_the_results": {"notes": ["Part of Hf 5d lies far down, among the s bands, which pull its lower mark down to −10.8 eV, and can pull its centre too, which comes out at −3.38 eV, so neither is given as a value."]}, "run_times": {"this_property": ["Our DFT code, r²SCAN single point with density of states (12 atoms, 100 k-points, 900-point k-mesh for the density of states): 39 s on 16 vCPUs (Intel Xeon)."]}}